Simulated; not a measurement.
{"formula": "Ba2PdO4", "space_group": "I4/mmm", "property": "a calculation that gave no result", "of": {"calculation": "the spins' linear response", "settings": {"transition": "Curie", "functional": "r2SCAN"}}, "method": {"name": "the spins' linear response, for the crystal as relaxed in r²SCAN", "program": "dft"}, "notes": ["The remaining notes are on the crystal's structure and ground state.", "Without a U, r²SCAN can turn an insulating oxide or halide with moments into a metal.", "r²SCAN can give a metal moments that are too large, or that the real one lacks, and can choose the wrong order."], "caution": "The crystal's structure or ground state is in some doubt; see the notes after the results.", "structure": {"cell": {"a": 4.07, "c": 13.164}, "sites": [["Ba", "4e", 0, 0, 0.3573], ["Pd", "2a", 0, 0, 0], ["O", "4c", 0, 0.5, 0], ["O", "4e", 0, 0, 0.1544]], "relaxed_in": "r²SCAN", "starting_structure": "a calculated one from the Alexandria database"}, "ground_state": {"method": "r²SCAN", "program": "dft", "energy_above_hull_meV_per_atom": 46, "magnetic_order": "ferromagnetic", "kind_of_order_is_decided_in_this_method": false}, "notes_on_the_results": {"notes": ["The calculation in r²SCAN gave no ordering temperature. The response couldn't be completed, as happens where a moment dies on the finer mesh or the state is unstable, so there are no values.", "The remaining notes are on the crystal's structure and ground state.", "The magnetic order is undecided, since the lowest states are too close to rank with confidence."]}, "run_times": {"this_calculation": ["r²SCAN single point (7 atoms, 147 k-points, spin-polarised, light settings): 7 s on 4 vCPUs (AMD EPYC).", "r²SCAN single point with exchange couplings, stopped by an error (7 atoms, 864 k-points, spin-polarised): 33 s on 16 vCPUs (AMD EPYC).", "Together these used 9.3 vCPU-minutes."]}}